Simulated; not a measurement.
{"series": "Core levels after adsorption of aromatic rings on Ir(111), with a quarter layer of O in fcc hollows (2×2)", "what_changes": "the ring", "about": "These values are gathered from the members' own records, and the series may have further members that aren't given here. A pair of members is compared in the methods that have both. The methods disagree on it if two put it in opposite orders, each by more than any stated margin, and it's otherwise too close to tell if one is within that margin. Signs are counted likewise. A percentage is null where the mean size is within the margin. Agreement between methods doesn't show that they're right.", "quantities": [{"quantity": "C 1s binding energy from the Fermi level, in eV", "methods_and_checks": ["Plane-wave PAW DFT in VASP 6.6.1, as the difference of total energies with and without a core hole, corrected on a surface for the hole's periodic images. Each functional takes the same structure, which r²SCAN+rVV10 in our DFT code relaxed, mostly from a learned potential's proposal. Each element's binding energies are tied to one measured line, so the functionals' agreement on their size shows little, and it's their changes between members that test them. The runs have a frozen core, and on our test molecules r²SCAN's 2p shifts of Al, Si, P and S were on average 6 to 7% larger than all-electron PySCF's, by up to 0.6 eV, and some metals' were off by as large a share or more. A small shift whose initial- and final-state parts nearly cancel can be off by a larger one. A member with unlike atoms of an element gives the sort that its note names. Unless the quantity names an element, that atom can be of another element from one member to the next, as the one that binds comes first. Outside metals each face has its own zero, its vacuum level, so a change of binding energy between faces includes that of their potentials, and spectra wouldn't show it as it stands. Members can differ in their site and coverage, and their own records have the known errors."], "members": [{"member": "C6H6", "note": "1s of C in C6H6, bonded to H and 2 C, and to Ir of the surface; the mean of 3 at 283.85 and 2 at 284.28 in r²SCAN; its sort is unchecked against measurements", "r²SCAN": 284.02, "RPBE": 284.07, "PBEsol": 284.16}, {"member": "pyridine", "note": "1s of C in pyridine, bonded to H, N and C; its sort is unchecked against measurements", "r²SCAN": 284.91, "RPBE": 284.85, "PBEsol": 284.93}, {"member": "pyrrole", "note": "1s of C in pyrrole, bonded to H and 2 C, and to Ir of the surface; the mean of 1 at 283.61 and 1 at 284.21 in r²SCAN; its sort is unchecked against measurements", "r²SCAN": 283.91, "RPBE": 283.99, "PBEsol": 284.08}, {"member": "benzotriazole", "note": "1s of C in benzotriazole, bonded to N and 2 C; the mean of 1 at 285.30 and 1 at 285.79 in r²SCAN; its sort is unchecked against measurements", "r²SCAN": 285.55, "RPBE": 285.52, "PBEsol": 285.61}], "agreement": {"margin": 0.1, "all methods": {"on_each_member's_sign": {"agree": 4, "disagree": 0}, "on_each_pair's_order": {"agree": 5, "disagree": 0, "too_close_to_tell": 1}}, "RPBE against r²SCAN": {"on_each_member's_sign": {"agree": 4, "disagree": 0}, "on_each_pair's_order": {"agree": 5, "disagree": 0, "too_close_to_tell": 1}, "mean_difference": 0.01, "mean_absolute_difference_as_percent_of_the_mean_size": 0.0, "mean_absolute_difference_in_changes_between_members_as_percent_of_their_mean_size": 8.6}, "PBEsol against r²SCAN": {"on_each_member's_sign": {"agree": 4, "disagree": 0}, "on_each_pair's_order": {"agree": 5, "disagree": 0, "too_close_to_tell": 1}, "mean_difference": 0.0975, "mean_absolute_difference_as_percent_of_the_mean_size": 0.0, "mean_absolute_difference_in_changes_between_members_as_percent_of_their_mean_size": 9.1}}}, {"quantity": "shift of the named atom's line from the free molecule's, in eV", "methods_and_checks": ["Plane-wave PAW DFT in VASP 6.6.1, as the difference of total energies with and without a core hole, corrected on a surface for the hole's periodic images. Each functional takes the same structure, which r²SCAN+rVV10 in our DFT code relaxed, mostly from a learned potential's proposal. Each element's binding energies are tied to one measured line, so the functionals' agreement on their size shows little, and it's their changes between members that test them. The runs have a frozen core, and on our test molecules r²SCAN's 2p shifts of Al, Si, P and S were on average 6 to 7% larger than all-electron PySCF's, by up to 0.6 eV, and some metals' were off by as large a share or more. A small shift whose initial- and final-state parts nearly cancel can be off by a larger one. A member with unlike atoms of an element gives the sort that its note names. Unless the quantity names an element, that atom can be of another element from one member to the next, as the one that binds comes first. Outside metals each face has its own zero, its vacuum level, so a change of binding energy between faces includes that of their potentials, and spectra wouldn't show it as it stands. Members can differ in their site and coverage, and their own records have the known errors."], "members": [{"member": "C6H6", "note": "1s of C in C6H6, bonded to H and 2 C, and to Ir of the surface; the mean of 3 at -0.76 and 2 at -0.33 in r²SCAN; counted from free C6H6's C bonded to H and 2 C; its sort is unchecked against measurements", "r²SCAN": -0.59, "RPBE": -0.7, "PBEsol": -0.51}, {"member": "pyridine", "note": "1s of N in pyridine, bonded to 2 C, and to Ir of the surface; counted from free pyridine's N bonded to 2 C; its sort is unchecked against measurements", "r²SCAN": 0.54, "RPBE": 0.35, "PBEsol": 0.56}, {"member": "pyrrole", "note": "1s of N in pyrrole, bonded to H and 2 C, and to Ir of the surface; counted from free pyrrole's N bonded to H and 2 C; its sort is unchecked against measurements", "r²SCAN": -1.0, "RPBE": -1.08, "PBEsol": -0.89}, {"member": "benzotriazole", "note": "1s of N in benzotriazole, bonded to 2 N, and to Ir of the surface; counted from free benzotriazole's N bonded to 2 N; its sort is unchecked against measurements", "r²SCAN": 0.29, "RPBE": 0.15, "PBEsol": 0.36}], "agreement": {"margin": 0.1, "all methods": {"on_each_member's_sign": {"agree": 4, "disagree": 0}, "on_each_pair's_order": {"agree": 6, "disagree": 0}}, "RPBE against r²SCAN": {"on_each_member's_sign": {"agree": 4, "disagree": 0}, "on_each_pair's_order": {"agree": 6, "disagree": 0}, "mean_difference": -0.13, "mean_absolute_difference_as_percent_of_the_mean_size": 21.5, "mean_absolute_difference_in_changes_between_members_as_percent_of_their_mean_size": 6.5}, "PBEsol against r²SCAN": {"on_each_member's_sign": {"agree": 4, "disagree": 0}, "on_each_pair's_order": {"agree": 6, "disagree": 0}, "mean_difference": 0.07, "mean_absolute_difference_as_percent_of_the_mean_size": 11.6, "mean_absolute_difference_in_changes_between_members_as_percent_of_their_mean_size": 5.1}}}, {"quantity": "shift from the substrate's own line, of a surface atom that the species has changed, in eV", "methods_and_checks": ["Plane-wave PAW DFT in VASP 6.6.1, as the difference of total energies with and without a core hole, corrected on a surface for the hole's periodic images. Each functional takes the same structure, which r²SCAN+rVV10 in our DFT code relaxed, mostly from a learned potential's proposal. Each element's binding energies are tied to one measured line, so the functionals' agreement on their size shows little, and it's their changes between members that test them. The runs have a frozen core, and on our test molecules r²SCAN's 2p shifts of Al, Si, P and S were on average 6 to 7% larger than all-electron PySCF's, by up to 0.6 eV, and some metals' were off by as large a share or more. A small shift whose initial- and final-state parts nearly cancel can be off by a larger one. A member with unlike atoms of an element gives the sort that its note names. Unless the quantity names an element, that atom can be of another element from one member to the next, as the one that binds comes first. Outside metals each face has its own zero, its vacuum level, so a change of binding energy between faces includes that of their potentials, and spectra wouldn't show it as it stands. Members can differ in their site and coverage, and their own records have the known errors."], "members": [{"member": "C6H6", "note": "4f7/2 of surface Ir bonded to 9 Ir, and to C of the species; its sort is unchecked against measurements", "r²SCAN": -0.44, "RPBE": -0.43, "PBEsol": -0.42}, {"member": "pyridine", "note": "4f7/2 of surface Ir bonded to 9 Ir, and to N of the species; its sort is unchecked against measurements", "r²SCAN": -0.29, "RPBE": -0.3, "PBEsol": -0.28}, {"member": "pyrrole", "note": "4f7/2 of surface Ir bonded to 9 Ir, and to N of the species; its sort is unchecked against measurements", "r²SCAN": 0.03, "RPBE": 0.02, "PBEsol": 0.02}, {"member": "benzotriazole", "note": "4f7/2 of surface Ir bonded to 9 Ir, and to N of the species; its sort is unchecked against measurements", "r²SCAN": -0.18, "RPBE": -0.18, "PBEsol": -0.17}], "agreement": {"margin": 0.1, "all methods": {"on_each_member's_sign": {"agree": 3, "disagree": 0, "too_close_to_tell": 1}, "on_each_pair's_order": {"agree": 6, "disagree": 0}}, "RPBE against r²SCAN": {"on_each_member's_sign": {"agree": 3, "disagree": 0, "too_close_to_tell": 1}, "on_each_pair's_order": {"agree": 6, "disagree": 0}, "mean_difference": -0.0025, "mean_absolute_difference_as_percent_of_the_mean_size": 3.2, "mean_absolute_difference_in_changes_between_members_as_percent_of_their_mean_size": 4.6}, "PBEsol against r²SCAN": {"on_each_member's_sign": {"agree": 3, "disagree": 0, "too_close_to_tell": 1}, "on_each_pair's_order": {"agree": 6, "disagree": 0}, "mean_difference": 0.0075, "mean_absolute_difference_as_percent_of_the_mean_size": 5.3, "mean_absolute_difference_in_changes_between_members_as_percent_of_their_mean_size": 5.9}}}, {"quantity": "N 1s binding energy from the Fermi level, in eV", "methods_and_checks": ["Plane-wave PAW DFT in VASP 6.6.1, as the difference of total energies with and without a core hole, corrected on a surface for the hole's periodic images. Each functional takes the same structure, which r²SCAN+rVV10 in our DFT code relaxed, mostly from a learned potential's proposal. Each element's binding energies are tied to one measured line, so the functionals' agreement on their size shows little, and it's their changes between members that test them. The runs have a frozen core, and on our test molecules r²SCAN's 2p shifts of Al, Si, P and S were on average 6 to 7% larger than all-electron PySCF's, by up to 0.6 eV, and some metals' were off by as large a share or more. A small shift whose initial- and final-state parts nearly cancel can be off by a larger one. A member with unlike atoms of an element gives the sort that its note names. Unless the quantity names an element, that atom can be of another element from one member to the next, as the one that binds comes first. Outside metals each face has its own zero, its vacuum level, so a change of binding energy between faces includes that of their potentials, and spectra wouldn't show it as it stands. Members can differ in their site and coverage, and their own records have the known errors."], "members": [{"member": "pyridine", "note": "1s of N in pyridine, bonded to 2 C, and to Ir of the surface; its sort is unchecked against measurements", "r²SCAN": 399.4, "RPBE": 399.36, "PBEsol": 399.51}, {"member": "pyrrole", "note": "1s of N in pyrrole, bonded to H and 2 C, and to Ir of the surface; its sort is unchecked against measurements", "r²SCAN": 399.46, "RPBE": 399.54, "PBEsol": 399.62}, {"member": "benzotriazole", "note": "1s of N in benzotriazole, bonded to 2 N, and to Ir of the surface; its sort is unchecked against measurements", "r²SCAN": 400.74, "RPBE": 400.68, "PBEsol": 400.85}], "agreement": {"margin": 0.1, "all methods": {"on_each_member's_sign": {"agree": 3, "disagree": 0}, "on_each_pair's_order": {"agree": 2, "disagree": 0, "too_close_to_tell": 1}}, "RPBE against r²SCAN": {"on_each_member's_sign": {"agree": 3, "disagree": 0}, "on_each_pair's_order": {"agree": 2, "disagree": 0, "too_close_to_tell": 1}, "mean_difference": -0.00667, "mean_absolute_difference_as_percent_of_the_mean_size": 0.0, "mean_absolute_difference_in_changes_between_members_as_percent_of_their_mean_size": 10.4}, "PBEsol against r²SCAN": {"on_each_member's_sign": {"agree": 3, "disagree": 0}, "on_each_pair's_order": {"agree": 2, "disagree": 0, "too_close_to_tell": 1}, "mean_difference": 0.127, "mean_absolute_difference_as_percent_of_the_mean_size": 0.0, "mean_absolute_difference_in_changes_between_members_as_percent_of_their_mean_size": 3.7}}}]}